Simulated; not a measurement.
{"formula": "Zn2In2S5", "space_group": "P6_3mc", "property": "one free layer's structure and bands, and the energy to peel it off the crystal", "method": {"name": "r²SCAN+rVV10", "program": "dft", "known_error": "In our tests its exfoliation energies lay within the wide scatter of measurements for three crystals and 35% under the one measurement for a fourth, and of gapless layers only graphene has been compared, whose work function it put 0.3 eV too low."}, "notes": ["The layer is polar, so its work functions are for its lower face and then its upper one, by the heights in its structure.", "The layer's values leave out spin–orbit coupling.", "The layer was relaxed with about 14 Å of vacuum between its images, keeping its symmetry, and wasn't tested for distortions or unstable vibrations. Its cell is converged to about 0.3% by its stress, with any steps made between relaxations in fixed cells.", "The space group and the ground state are the bulk crystal's, as are the sizes of the errors in the later notes, though their warnings about the method hold for the layer too."], "caution": "Some of these results are doubtful; see the notes after them.", "structure": {"free_layer": {"layer_group_in_its_standard_setting": "p3m1", "cell": {"a": 3.851, "b": 3.851, "gamma": 120.0}, "columns": ["element", "x", "y", "height_Å"], "atoms": [["Zn", 0.3333, 0.6667, -1.797], ["Zn", 0.6667, 0.3333, 5.783], ["In", 0.6667, 0.3333, -5.173], ["In", 0.0, 0.0, 1.939], ["S", 0.3333, 0.6667, -6.301], ["S", 0.6667, 0.3333, -2.713], ["S", 0.3333, 0.6667, 0.399], ["S", 0.6667, 0.3333, 3.208], ["S", 0.3333, 0.6667, 6.301]], "relaxed_in": "r²SCAN+rVV10"}, "bulk_crystal": {"cell": {"a": 3.864, "c": 30.315}, "sites": [["Zn", "2b", "1/3", "2/3", 0], ["Zn", "2b", "1/3", "2/3", 0.2538], ["In", "2a", 0, 0, 0.3763], ["In", "2b", "1/3", "2/3", 0.6433], ["S", "2b", "1/3", "2/3", 0.1096], ["S", "2b", "1/3", "2/3", 0.3273], ["S", "2b", "1/3", "2/3", 0.5207], ["S", "2b", "1/3", "2/3", 0.7255], ["S", "2b", "1/3", "2/3", 0.919]], "relaxed_in": "r²SCAN+rVV10", "starting_structure": "a calculated one from the Materials Project"}}, "values": {"exfoliation_energy_meV_per_Å2": 53.1, "exfoliation_energy_meV_per_atom": 76, "exfoliation_energy_from_a_better_stacking_meV_per_Å2": 55.5, "layer_band_gap_eV": 0.0, "layer_states_at_fermi_level_per_eV_per_atom": 0.14, "layer_band_overlap_eV": 0.27, "layer_work_function_eV": [3.57, 7.23], "layer_step_in_vacuum_level_eV": 3.65, "layer_magnetic_order": "none", "layer_thickness_between_outermost_nuclei_Å": 12.6, "layer_strain_when_freed_percent": -0.4, "layer_spacing_in_the_crystal_Å": 15.16, "shortest_contact_between_layers_Å": 3.32}, "ground_state": {"method": "r²SCAN+rVV10", "program": "dft", "energy_above_hull_meV_per_atom": 85, "magnetic_order": "none"}, "notes_on_the_results": {"notes": ["By an estimate from runs of rigid layers, the crystal would gain 2.3 meV/Å² by sliding its layers to another stacking.", "The layer's bands overlap only slightly, and the method makes gaps too narrow, so the real layer may have one.", "The shortest contact between the crystal's layers is Zn–S, which may be partly a chemical bond, unlike those in the van der Waals crystals of our tests.", "The remaining notes are on the crystal's structure and ground state.", "In r²SCAN+rVV10, a gap as narrow as this crystal's is often half the real one, or less."]}, "run_times": {"this_property": ["r²SCAN+rVV10 single point, 5 runs: from 10 s (9 atoms, 64 k-points, cell with vacuum) to 25 s (18 atoms, 128 k-points) on 4 vCPUs (AMD EPYC), summing to 92 s.", "r²SCAN+rVV10 single point, 3 runs (18 atoms, 128 k-points): 10 to 22 s each on 16 vCPUs (AMD EPYC), summing to 49 s.", "r²SCAN+rVV10 relaxation in a fixed cell, 3 runs (9 atoms, 64 k-points, cell with vacuum): from 6 s (6 steps) to 9 s (7 steps) on 16 vCPUs (AMD EPYC), summing to 24 s.", "r²SCAN+rVV10 single point with band energies, 3 runs (9 atoms, 225 k-points, cell with vacuum): from 13 s (bands at 51 k-points) to 21 s (bands at 274 k-points) on 16 vCPUs (AMD EPYC), summing to 53 s.", "Together these used 40 vCPU-minutes."]}}